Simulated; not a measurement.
{"formula": "Zn2NiPaO6", "space_group": "C2/c", "property": "relaxed structure and formation energy", "method": {"name": "r²SCAN+U (U = 2.4 eV on Ni)", "program": "dft", "known_error": "On oxides and halides with a U in our tests, it missed measured formation enthalpies by 0.03 eV per atom and volumes by 1% on average."}, "notes": ["A learned potential took the relaxation's first steps, and DFT finished it. No distortion of lower symmetry was looked for, except any that an order of spins or orbitals brings, so the crystal may be unstable against one.", "The hull is built from a list of measured and predicted phases of these elements, in the same method. Most of those were relaxed by a learned potential and then loosely by DFT, which in a few left the potential's cell as it was.", "The energies of the metals with a U, and of O₂, F₂ and Cl₂, each have a shift that is fitted to measured formation enthalpies.", "A label such as O1 counts that element's sites, in the structure's order.", "The formation energy is relative to hcp Zn, Ni's fitted energy, tetragonal Pa and O₂'s fitted energy.", "Our list of phases has no other structure of this formula, so none was compared.", "Few compounds of Pa have been made, so a missing competing phase is likelier than usual.", "Protactinium has no stable isotope, so this crystal is radioactive.", "r²SCAN+U can choose the wrong magnetic order, or give one to a crystal that really has none."], "caution": "Some of these results are doubtful; see the notes after them.", "structure": {"cell": {"a": 10.467, "b": 9.084, "c": 5.293, "beta": 103.77}, "sites": [["Zn", "8f", 0.2101, 0.0996, 0.3326], ["Ni", "4e", 0, 0.4143, 0.25], ["Pa", "4e", 0, 0.7868, 0.25], ["O", "8f", 0.0989, 0.4154, 0.6017], ["O", "8f", 0.1127, 0.2615, 0.1318], ["O", "8f", 0.1361, 0.0719, 0.6287]], "relaxed_in": "r²SCAN+U (U = 2.4 eV on Ni)", "before_relaxation": {"source": "a calculated one from the Alexandria database", "space_group": "C2/c", "cell": {"a": 10.39, "b": 9.324, "c": 5.437, "beta": 102.38}, "sites": [["Zn", "8f", 0.2022, 0.0948, 0.3249], ["Ni", "4e", 0, 0.414, 0.25], ["Pa", "4e", 0, 0.7735, 0.25], ["O", "8f", 0.1033, 0.4169, 0.6079], ["O", "8f", 0.1109, 0.2554, 0.1235], ["O", "8f", 0.1345, 0.0793, 0.6335]]}}, "values": {"formation_energy_eV_per_atom": -2.217, "energy_above_hull_meV_per_atom": 108, "band_gap_eV": 0.0, "states_at_fermi_level_per_eV_per_atom": 0.06, "unenhanced_sommerfeld_coefficient_mJ_per_K2_per_mol_of_atoms": 0.14, "density_g_per_cm3": 7.02, "volume_Å3_per_atom": 12.22, "magnetic_order": "ferromagnetic", "kind_of_order_is_decided_in_this_method": false, "net_moment_μB_per_formula_unit": 1.0, "formation_energy_with_spin_orbit_eV_per_atom": -2.229, "band_gap_with_spin_orbit_eV": 0.0, "states_at_fermi_level_with_spin_orbit_per_eV_per_atom": null, "dimensions_of_bonding": 3, "is_polar": false, "nearest_neighbours_Å": {"Ni–O": 1.9, "Zn–O": 1.92, "Pa–O": 2.13}, "neighbours": {"Zn": "4 O (1 at 1.92 and 3 at 1.95 Å) [ZnO₄ tetrahedron, angles 99 to 122°]", "Ni": "6 O (2 at 1.90, 2 at 2.01 and 2 at 2.11 Å) [NiO₆ octahedron, uneven bonds, angles 80 to 99°]", "Pa": "6 O (4 at 2.13 and 2 at 2.33 Å) [PaO₆ octahedron, angles 73 to 106°]", "O1": "2 Ni at 1.90 and 2.11 Å, 1 Zn at 1.95 Å and 1 Pa at 2.33 Å", "O2": "1 Zn at 1.95 Å, 1 Ni at 2.01 Å and 1 Pa at 2.13 Å", "O3": "2 Zn at 1.92 and 1.95 Å and 1 Pa at 2.13 Å"}, "shortest_distances_of_other_pairs_Å": {"Ni–Ni": 3.07, "Zn–Zn": 3.21, "Ni–Pa": 3.22, "Zn–Ni": 3.3, "Zn–Pa": 3.49}, "lowest_mixture_of_other_formulas": [{"formula": "Pa2O5", "space_group": "R-3m", "share_of_atoms": 0.35, "formation_energy_eV_per_atom": -3.954, "structure_is_from": "our own calculations"}, {"formula": "ZnNi2O4", "space_group": "I4_1/a", "share_of_atoms": 0.35, "formation_energy_eV_per_atom": -1.222, "structure_is_from": "the Materials Project"}, {"formula": "ZnO", "space_group": "P6_3mc", "share_of_atoms": 0.3, "formation_energy_eV_per_atom": -1.71, "structure_is_from": "the Materials Project"}], "energy_above_that_mixture_meV_per_atom": 108}, "notes_on_the_results": {"notes": ["The values with spin–orbit coupling rest on a further run, with no atom moved and the spins started along c. All the others leave it out. With Pa to Cm we haven't tested the coupling's effect on the formation energy against measurement, and it can differ much between functionals and between programs. The states vary steeply with energy near the Fermi level, so their average can be far from the density at that level itself.", "The states at the Fermi level are averaged over about 0.1 eV. Its bands overlap so little that this average may be what gives it most of them, so they and the Sommerfeld coefficient are only rough.", "Through its 4 O, Zn shares corners with 2 Zn (Zn–O–Zn 112°), 3 Ni and 4 Pa. Through its 6 O, Ni shares edges with 2 Ni and 3 Pa, and corners with 6 Zn. Through its 6 O, Pa shares edges with 3 Ni, and corners with 8 Zn.", "The magnetic order is undecided, since the lowest states are too close to rank with confidence.", "The gap depends on the order: in r²SCAN+U and on the same k-points, another state, with opposed spins and no net moment, has a gap of 0.21 eV.", "Occupations of the d shells' natural orbitals, out of 1 for each spin, with U = 2.4 eV on Ni: Ni, majority 1.00 × 3, 0.99, 0.68 and minority 1.00 × 2, 0.99, 0.30, 0.20.", "The electrons with a U may settle in several states, and this is the lowest that a search found in this cell.", "It has no gap, as the valence and conduction bands overlap, by at least 0.07 eV.", "With spin–orbit coupling it has no gap, as the valence and conduction bands, of both spins together, overlap by at least 0.12 eV. Without it there is none, as they overlap by at least 0.07 eV. The two overlaps come from different k-points, so a change in them needn't all be the coupling's.", "The crystal comes out as a metal with its U, which suits insulators: a U favours moments, and an order of charges or orbitals that would open a gap can be missed."]}, "run_times": {"relaxation_and_ground_state": ["The learned potential PET-OMat, first guess at the structure, which DFT may not use (20 atoms): 8 s on 4 vCPUs (Intel Xeon).", "r²SCAN+U single point, 7 runs (20 atoms): from 19 s (24 k-points, spin-polarised, light settings) to 76 s (36 k-points, spin-polarised) on 4 vCPUs (Intel Xeon), summing to 5.5 min.", "r²SCAN+U single point, 16 runs (spin-polarised): from 17 s (20 atoms, 90 k-points, light settings) to 12 min (40 atoms, 192 k-points) on 16 vCPUs, summing to 25 min.", "r²SCAN+U search for the lowest filling of the orbitals, 3 runs (20 atoms, 12 k-points, spin-polarised, light settings): 29 to 95 s each on 4 vCPUs (Intel Xeon), summing to 3.4 min.", "r²SCAN+U relaxation (20 atoms, 144 k-points, spin-polarised, 11 steps): 6.2 min on 16 vCPUs (Intel Xeon).", "r²SCAN+U single point with band energies, 3 runs (20 atoms, 384 k-points, spin-polarised): from 74 s (bands at 15 k-points) to 2.9 min (bands at 298 k-points) on 16 vCPUs, summing to 6.8 min.", "r²SCAN+U single point with density of states (20 atoms, 90 k-points, 720-point k-mesh for the density of states, spin-polarised): 1.7 min on 16 vCPUs (Intel Xeon).", "r²SCAN+U+SOC single point with density of states (20 atoms, 90 k-points, 720-point k-mesh for the density of states): 15 min on 16 vCPUs (Intel Xeon).", "r²SCAN+U+SOC single point with band energies (20 atoms, 90 k-points, bands at 19 k-points): 5.6 min on 16 vCPUs (Intel Xeon).", "Together these used 17 vCPU-hours."]}}